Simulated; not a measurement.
{"formula": "Eu5Sn3H", "space_group": "I4/mcm", "property": "Mössbauer parameters", "of": {"nucleus": "119Sn"}, "method": {"name": "r²SCAN", "program": "dft", "known_error": "In our tests its isomer shifts missed 27 measured ones by 0.12 mm/s on average, and its splittings were typically a quarter off, and too large for tin(II)."}, "notes": ["The parameters are for atoms at rest. Velocities are for the γ ray of 23.87 keV. The splitting has the sign of eQVzz, for the excited level's tabulated quadrupole moment Q of −132 mb (Stone, IAEA, INDC(NDS)-0833, 2021). A site's number counts its element's sites in the structure's order.", "The hyperfine field rests on the calculated magnetic order, leaves out its orbital and dipolar parts, and isn't given as a value. At Sb in Pd₂MnSb it was 15% too large (Phys. Rev. C 13, OSTI 7362589).", "The isomer shift is against CaSnO₃ or SnO₂, from the density at the nucleus by a straight line that is fitted to the measured shifts of 27 sites. How well it ranks similar crystals hasn't been tested.", "Spin–orbit coupling is left out, which can move the gradients at and beside Eu and Sn. In our tests it moved some heavy elements' by next to nothing, and Bi's in Bi₂Se₃ by over half.", "The gradients are those of the magnetic state, whose order, uneven filling of the orbitals or slight distortion can give a site a gradient or an asymmetry that the structure's symmetry forbids.", "A range runs over a site's atoms, which the magnetic state makes differ.", "The remaining notes are on the crystal's structure and ground state.", "r²SCAN can make the volume of a compound of divalent Eu 5% too small.", "r²SCAN can choose the wrong magnetic order in a metal."], "caution": "The crystal's structure or ground state is in some doubt; see the notes after the results.", "values": {"sites": {"Sn1": {"isomer_shift_mm_per_s": {"from": 1.77, "to": 1.8}, "quadrupole_splitting_mm_per_s": {"from": -0.81, "to": -0.5}, "Vzz_1e21_V_per_m2": {"from": 6.06, "to": 9.77}, "asymmetry": 0, "Vzz_axis": "along c (towards a neighbouring Eu)", "contact_hyperfine_field_T": null}, "Sn2": {"isomer_shift_mm_per_s": 1.91, "quadrupole_splitting_mm_per_s": -1.57, "Vzz_1e21_V_per_m2": 18.9, "asymmetry": 0.07, "Vzz_axis": "at right angles to c (towards a neighbouring Sn)", "contact_hyperfine_field_T": null}}, "mean_isomer_shift_mm_per_s": 1.87}, "structure": {"cell": {"a": 8.41, "c": 15.192}, "sites": [["Eu", "4c", 0, 0, 0], ["Eu", "16l", 0.1644, 0.6644, 0.1519], ["Sn", "4a", 0, 0, 0.25], ["Sn", "8h", 0.3766, 0.8766, 0], ["H", "4b", 0, 0.5, 0.25]], "relaxed_in": "r²SCAN", "starting_structure": "a calculated one from the Materials Project"}, "ground_state": {"method": "r²SCAN", "program": "dft", "energy_above_hull_meV_per_atom": 0, "magnetic_order": "antiferromagnetic"}, "notes_on_the_results": {"notes": ["At Sn1 the calculation gives a contact hyperfine field of size 19.5 to 25.2 T.", "At Sn2 the calculation gives a contact hyperfine field of zero.", "By Löwdin's projections, Sn1's valence shell holds 1.32 s and 3.23 p electrons, of which the p orbital along the axis of Vzz holds 1.01 electrons, and the two across it 1.11 each on average; Sn2's valence shell holds 1.30 s and 3.05 p electrons, of which the p orbital along the axis of Vzz holds 0.83 electrons, and the two across it 1.11 each on average. These counts move charge from anions to cations, so they compare only between sites with like neighbours, and to about 0.03 electron. In our tests such counts followed large changes of a gradient, but not always those of about 10%. In a few test crystals an s electron was worth about +3.6 mm/s of shift, and a p electron −0.4.", "The remaining notes are on the crystal's structure and ground state.", "In its magnetic order, a distortion shifts atoms by up to 0.06 Å, which is averaged out in the structure that is given.", "r²SCAN puts europium's filled 4f states too high, which often closes a gap. In that functional the crystal's electrons nearly fill whole bands, so the real one may well be a semiconductor.", "Spin–orbit coupling takes the ground state's density of states at the Fermi level from 1.14 to 2.15 per eV per atom. So large a change may come from a sharp peak, and is then unreliable."]}, "run_times": {"this_property": ["r²SCAN single point with electric field gradients, 2 runs (36 atoms, spin-polarised): 2.3 min (75 k-points) and 3.1 min (100 k-points) on 16 vCPUs (AMD EPYC).", "r²SCAN single point (36 atoms, 100 k-points, spin-polarised): 6.7 min on 16 vCPUs (AMD EPYC).", "Together these used 3.2 vCPU-hours."]}}